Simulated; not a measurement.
{"subject": "2H-WS₂ with N on 6.25% of the S sites (2.3×10²¹ cm⁻³)", "series": ["Dopants on 6.25% of the S sites of 2H-WS₂ (2.3×10²¹ cm⁻³)", "N on S in 2H-WS₂"], "host": {"name": "2H-WS₂", "space_group": "P6_3/mmc", "conventional_vectors_ang": {"a": [3.17, 0.0, 0.0], "b": [-1.585, 2.746, 0.0], "c": [0.0, 0.0, 12.494]}, "about": "Its lattice was relaxed beforehand in our DFT code, with r²SCAN+rVV10. It's the bulk layered crystal, and not a monolayer. Where the cell has several layers, only one holds a dopant.", "conduction_edge_at": "0.53 of the way from Γ to K", "valence_edge_at": "Γ"}, "cell": {"about": "One neutral dopant in a periodic cell with the undoped lattice, so the dopants form an ordered array, all of them substitutional, with no pairs, clusters or compensating defects. It doesn't show whether so much can be dissolved, or how much of it would be active in a real sample. In particular, one neutral dopant can't form a negative DX centre by taking another's electron.", "formula": "W8S15N", "nearest_dopants_apart_ang": 6.3, "vectors_ang": [[3.17, 5.491, 0.0], [-3.17, 5.491, 0.0], [0.0, 0.0, 12.494]]}, "structure": {"method": "r²SCAN+rVV10 in VASP 6.6.1 (our patched build), on a k-mesh of 4×4×4, shifted off Γ, with our own optimiser. PBEsol first relaxed 6 starts with no symmetry in a cell of 72 atoms: the dopant on its site, with its neighbours moved out or in, with a bond broken in either of two ways, and shaken. r²SCAN+rVV10 then relaxed the lowest few there, each with the symmetry that it nearly had, and the best once more with no symmetry and a bond stretched. The lowest, and up to three others that might be lower at this concentration, were then relaxed in this cell. A form with less symmetry is taken only if it's lower by about 0.03 eV. In r²SCAN+rVV10, a dopant whose valence differs from the replaced atom's began with a moment, and unless one is given lost it, or was lower without it. A hybrid's own relaxation, which wasn't run, might trap a carrier that this leaves free.", "site": "S site, beside 3 W", "point_group": "3m", "keeps_the_site's_symmetry": true, "dopant's_move_ang": 0.52, "bonds_ang": ["W 2.009", "W 2.009", "W 2.009"], "the_replaced_atom's_bonds_ang": ["W 2.409", "W 2.409", "W 2.409"], "atoms_near_the_dopant_ang": ["N 0.000 0.000 0.000", "W 0.000 1.739 1.005", "W 1.506 -0.870 1.005", "W -1.506 -0.870 1.005", "S 0.000 0.000 2.711"]}, "lattice_strain": {"method": "r²SCAN+rVV10 in VASP 6.6.1 (our patched build): the doped cell's stress, less the undoped cell's and corrected for the plane waves' cutoff and the forces left on its atoms, over the host's stiffness. This is the strain that would free the cell, to first order, averaged over the dopant's orientations. It includes the free carriers' own effect. The bands below are at the undoped lattice, and the gap's further change is the undoped host's under this strain, in r²SCAN+rVV10.", "known_error": "Against measured lattices, for 17 dopants in Si, Ge, diamond, GaAs, GaSb and two oxides, the median error in the strain over the dopants' density was 0.25 Å³, or 9%, with every sign right, which passed our check. In those oxides, Nb's in SrTiO₃ was 1% too large, and Sn's in In₂O₃ 37% too small. It has no layered host.", "mean_linear_strain_percent": -0.385, "by_axis_percent": {"across c": -0.381, "along c": -0.393}, "linear_strain_over_the_dopants'_density_ang3": -1.67, "gap's_further_change_eV": -0.016}, "bands": {"method": "Each method is a self-consistent run in VASP 6.6.1 (our patched build) on the structure above, with a Gaussian smearing of 0.08 eV and no spin–orbit coupling. Our own script unfolds its orbitals by projecting them on the host's Bloch states. A doped cell's band edge is where most of the weight of the host's edge state has gone, so the dopant's own states may lie in the gap beyond it. Where the dopant splits degenerate states, an edge or valley is the mean of those that fold onto one k-point of the cell. Changes are from the same cell with no dopant, and an edge's own shift is against the mean potential at the cores of the host's atoms beyond the dopant's neighbours. A share on an atom is that of the weight within all the atoms' spheres. Carriers count as free where over half of their orbital (or 35%, if that gives a whole number of them) lies on the host's few states nearest the edge, or nearly all on its nearest dozen, and the edge itself holds some. Two filled orbitals that share one such state evenly count as one. The plane waves reach 430 eV, with the PAW files N_GW, S_GW and W_sv.", "known_error": "Which of a dopant's carriers are bound, and its own levels, weren't checked against measurements, and one dopant in a cell can't be a mixture of charge states. Mo on 6.25% of In₂O₃'s In sites has no free electrons here in HSE06, though measured Mo-doped films have 2 to 5×10²⁰ cm⁻³. In our tests on F in ZnO and Al in Si, a cutoff of 620 eV with finer grids moved the meta-GGAs' change of gap, Fermi level and mass by at most 1%. For Al in 54 atoms of Si, a finer k-mesh moved HSE06's by 3%, 1% and under 1%. The array's shape matters. For 147 dopants in two shapes of cell, scaled to one concentration, r²SCAN's change of gap differed by a median of 0.012 eV (28% of it), and for one in ten by over 0.04 eV, or more than its own size.", "HSE06, a screened hybrid": {"k_mesh": "3×3×3, through Γ", "spin": "It was run without spin.", "outcome": "The dopant mixes so strongly with the host's valence band that its holes are neither clearly free nor clearly bound, so they are given no number, Fermi level or mass.", "undoped_gap_eV": 1.576, "conduction_edge": {"shift_eV": 0.163, "weight_kept_percent": 88, "on_the_dopant_percent": 0.8, "split_between": [{"shift_eV": 0.074, "weight_percent": 39}, {"shift_eV": 0.224, "weight_percent": 23}, {"shift_eV": 0.328, "weight_percent": 22}]}, "valence_edge": {"note": "It isn't well defined, since the dopant spreads its weight over levels that lie well apart.", "split_between": [{"shift_eV": -0.549, "weight_percent": 43}, {"shift_eV": 1.067, "weight_percent": 48}]}, "next_valleys": [{"band": "conduction", "at": "0.25 of the way from K to H", "from_the_edge_when_undoped_eV": 0.126, "change_eV": -0.287}]}, "r²SCAN, a meta-GGA": {"k_mesh": "6×6×6, shifted off Γ", "spin": "It was started with a moment, and lost it.", "outcome": "The dopant mixes so strongly with the host's valence band that its holes are neither clearly free nor clearly bound, so they are given no number, Fermi level or mass.", "undoped_gap_eV": 1.149, "conduction_edge": {"shift_eV": 0.149, "weight_kept_percent": 87, "on_the_dopant_percent": 0.7, "split_between": [{"shift_eV": 0.074, "weight_percent": 39}, {"shift_eV": 0.211, "weight_percent": 22}, {"shift_eV": 0.29, "weight_percent": 21}]}, "valence_edge": {"note": "It isn't well defined, since the dopant spreads its weight over levels that lie well apart.", "split_between": [{"shift_eV": -0.541, "weight_percent": 40}, {"shift_eV": 0.77, "weight_percent": 52}]}, "next_valleys": [{"band": "conduction", "at": "0.25 of the way from K to H", "from_the_edge_when_undoped_eV": 0.169, "change_eV": -0.269}]}, "TASK, a meta-GGA made for band gaps": {"k_mesh": "6×6×6, shifted off Γ", "spin": "It was started with a moment, and lost it.", "outcome": "The dopant mixes so strongly with the host's valence band that its holes are neither clearly free nor clearly bound, so they are given no number, Fermi level or mass.", "undoped_gap_eV": 1.373, "conduction_edge": {"shift_eV": 0.141, "weight_kept_percent": 86, "on_the_dopant_percent": 0.6, "split_between": [{"shift_eV": 0.065, "weight_percent": 38}, {"shift_eV": 0.185, "weight_percent": 23}, {"shift_eV": 0.275, "weight_percent": 22}]}, "valence_edge": {"note": "It isn't well defined, since the dopant spreads its weight over levels that lie well apart.", "split_between": [{"shift_eV": -0.514, "weight_percent": 42}, {"shift_eV": 0.84, "weight_percent": 49}]}, "next_valleys": [{"band": "conduction", "at": "0.25 of the way from K to H", "from_the_edge_when_undoped_eV": 0.023, "change_eV": -0.26}]}, "LAK, a meta-GGA made for gaps and bonding": {"k_mesh": "6×6×6, shifted off Γ", "spin": "It was started with a moment, and lost it.", "outcome": "The dopant mixes so strongly with the host's valence band that its holes are neither clearly free nor clearly bound, so they are given no number, Fermi level or mass.", "undoped_gap_eV": 1.193, "conduction_edge": {"shift_eV": 0.147, "weight_kept_percent": 88, "on_the_dopant_percent": 0.7, "split_between": [{"shift_eV": 0.071, "weight_percent": 38}, {"shift_eV": 0.21, "weight_percent": 22}, {"shift_eV": 0.279, "weight_percent": 22}]}, "valence_edge": {"note": "It isn't well defined, since the dopant spreads its weight over levels that lie well apart.", "split_between": [{"shift_eV": -0.554, "weight_percent": 39}, {"shift_eV": 0.792, "weight_percent": 53}]}, "next_valleys": [{"band": "conduction", "at": "0.25 of the way from K to H", "from_the_edge_when_undoped_eV": 0.164, "change_eV": -0.254}]}}, "run_times": ["PBEsol relaxation of a doped cell in VASP, 6 runs (72 atoms): 613 to 1,870 s each on 8 vCPUs (AMD EPYC).", "r²SCAN+rVV10 relaxation of a doped cell in VASP, 2 runs (72 atoms): 2,134 to 5,136 s each on 32 vCPUs (Intel Xeon).", "r²SCAN+rVV10 relaxation of a doped cell in VASP (24 atoms): 697 s on 8 vCPUs (Intel Xeon).", "r²SCAN bands of the doped cell in VASP (24 atoms): 477 s on 16 vCPUs (AMD EPYC).", "r²SCAN+rVV10 relaxation of a doped cell in VASP (24 atoms): 190 s on 16 vCPUs (Intel Xeon).", "r²SCAN+rVV10 stress of the doped cell in VASP (24 atoms): 1,093 s on 16 vCPUs (Intel Xeon).", "r²SCAN+rVV10 stress of the undoped cell in VASP (24 atoms): 786 s on 16 vCPUs (Intel Xeon).", "r²SCAN bands of the doped cell in VASP (24 atoms): 349 s on 32 vCPUs (AMD EPYC).", "r²SCAN bands of the undoped cell in VASP (24 atoms): 219 s on 32 vCPUs (AMD EPYC).", "r²SCAN bands of the undoped cell with carriers in a uniform background in VASP (24 atoms): 192 s on 32 vCPUs (AMD EPYC).", "TASK bands of the doped cell in VASP (24 atoms): 331 s on 32 vCPUs (AMD EPYC).", "TASK bands of the undoped cell in VASP (24 atoms): 226 s on 32 vCPUs (AMD EPYC).", "TASK bands of the undoped cell with carriers in a uniform background in VASP (24 atoms): 241 s on 32 vCPUs (AMD EPYC).", "LAK bands of the doped cell in VASP (24 atoms): 438 s on 32 vCPUs (AMD EPYC).", "LAK bands of the undoped cell in VASP (24 atoms): 192 s on 32 vCPUs (AMD EPYC).", "LAK bands of the undoped cell with carriers in a uniform background in VASP (24 atoms): 190 s on 32 vCPUs (AMD EPYC).", "HSE06 bands of the doped cell in VASP (24 atoms): 3,556 s on 32 vCPUs (Intel Xeon).", "HSE06 bands of the undoped cell in VASP (24 atoms): 3,588 s on 32 vCPUs (AMD EPYC).", "HSE06 bands of the undoped cell with carriers in a uniform background in VASP (24 atoms): 3,415 s on 32 vCPUs (AMD EPYC)."]}